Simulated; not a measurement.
{"formula": "La2Ag3ZnIn4", "space_group": "P-4m2", "property": "relaxed structure and formation energy", "method": {"name": "r²SCAN", "program": "dft", "known_error": "On alloys and other crystals with few anions or none in our tests, it missed measured formation enthalpies by 0.05 eV per atom and volumes by 1.5% on average. Its competing phases and elements may have used any of our builds. Put on one zero, their energies agreed within 0.13 meV per atom in nine of ten, but about one magnetic run in fifty ended in another state."}, "notes": ["A learned potential took the relaxation's first steps, and DFT finished it. No distortion of lower symmetry was looked for, except any that an order of spins or orbitals brings, so the crystal may be unstable against one.", "The hull is built from a list of measured and predicted phases of these elements, in the same method. Most of those were relaxed by a learned potential and then loosely by DFT, which in a few left the potential's cell as it was.", "In our tests the cohesive energies of 22 transition metals missed by 0.4 eV per atom on average, and a compound carries its elements' errors in proportion.", "The states at the Fermi level are averaged over about 0.1 eV.", "A label such as Ag1 counts that element's sites, in the structure's order.", "The formation energy is relative to double hcp La, fcc Ag, hcp Zn and tetragonal In.", "Our list of phases has no other structure of this formula, so none was compared."], "structure": {"cell": {"a": 4.597, "c": 11.428}, "sites": [["La", "2g", 0, 0.5, 0.2403], ["Ag", "1a", 0, 0, 0], ["Ag", "2g", 0, 0.5, 0.6386], ["Zn", "1b", 0.5, 0.5, 0], ["In", "1c", 0.5, 0.5, 0.5], ["In", "1d", 0, 0, 0.5], ["In", "2g", 0, 0.5, 0.8714]], "relaxed_in": "r²SCAN", "before_relaxation": {"source": "a calculated one from the Alexandria database", "space_group": "P-4m2", "cell": {"a": 4.642, "c": 11.453}, "sites": [["La", "2g", 0, 0.5, 0.2391], ["Ag", "1a", 0, 0, 0], ["Ag", "2g", 0, 0.5, 0.6382], ["Zn", "1b", 0.5, 0.5, 0], ["In", "1c", 0.5, 0.5, 0.5], ["In", "1d", 0, 0, 0.5], ["In", "2g", 0, 0.5, 0.871]]}}, "values": {"formation_energy_eV_per_atom": -0.415, "energy_above_hull_meV_per_atom": 25, "cohesive_energy_eV_per_atom": 3.17, "band_gap_eV": 0.0, "states_at_fermi_level_per_eV_per_atom": 0.5, "unenhanced_sommerfeld_coefficient_mJ_per_K2_per_mol_of_atoms": 1.18, "density_g_per_cm3": 7.74, "volume_Å3_per_atom": 24.15, "magnetic_order": "none", "dimensions_of_bonding": 3, "is_polar": false, "nearest_neighbours_Å": {"Ag–In": 2.66, "Zn–In": 2.73, "La–In": 3.49}, "neighbours": {"La": "8 In (4 at 3.49 and 4 at 3.75 Å), 6 Ag (4 at 3.53 and 2 at 3.58 Å) and 2 Zn at 3.58 Å", "Ag1": "4 In at 2.73 Å, 4 Zn at 3.25 Å and 4 La at 3.58 Å [distorted cuboctahedron]", "Ag2": "5 In (1 at 2.66 and 4 at 2.79 Å) and 4 La at 3.53 Å", "Zn": "4 In at 2.73 Å, 4 Ag at 3.25 Å and 4 La at 3.58 Å [distorted cuboctahedron]", "In1 and In2": "4 Ag at 2.79 Å, 4 In at 3.25 Å and 4 La at 3.75 Å [distorted cuboctahedron]", "In3": "3 Ag (1 at 2.66 and 2 at 2.73 Å), 2 Zn at 2.73 Å and 4 La at 3.49 Å"}, "lowest_mixture_of_other_formulas": [{"formula": "La3Ag4In7", "space_group": "C2/m", "share_of_atoms": 0.525, "formation_energy_eV_per_atom": -0.469, "structure_is_from": "Alexandria"}, {"formula": "LaZn2In2", "space_group": "I4/mmm", "share_of_atoms": 0.25, "formation_energy_eV_per_atom": -0.514, "structure_is_by_analogy": true}, {"formula": "LaAg4In", "space_group": "F-43m", "share_of_atoms": 0.225, "formation_energy_eV_per_atom": -0.29, "structure_is_from": "Alexandria"}], "energy_above_that_mixture_meV_per_atom": 25}, "notes_on_the_results": {"notes": ["No lower state came from starting with parallel or opposed spins."]}, "run_times": {"relaxation_and_ground_state": ["The learned potential PET-MAD, first guess at the structure, which DFT may not use (10 atoms): 12 s on 4 vCPUs (AMD EPYC).", "r²SCAN single point, 9 runs: from 16 s (10 atoms, 128 k-points, light settings) to 47 s (20 atoms, 64 k-points, spin-polarised, light settings) on 4 vCPUs (AMD EPYC), summing to 4.1 min.", "r²SCAN single point, 2 runs (20 atoms, 64 k-points, spin-polarised, light settings): 19 to 22 s each on 16 vCPUs (AMD EPYC).", "r²SCAN relaxation (10 atoms, 196 k-points, 7 steps): 20 s on 16 vCPUs (AMD EPYC).", "r²SCAN single point with band energies (10 atoms, 196 k-points, bands at 101 k-points): 13 s on 16 vCPUs (AMD EPYC).", "Together these used 37 vCPU-minutes."]}}